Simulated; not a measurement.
{"formula": "BaTb2S4", "space_group": "Pnma", "property": "band gap", "method": {"name": "HSE06, without phonons or spin–orbit coupling", "program": "our DFT code", "known_error": "In our tests on six semiconductors with 4f electrons in the core, HSE06's gap was narrower than the measured one, mostly an edge of absorption, by 0.35 eV on average and by up to 0.6."}, "notes": ["Real 4f levels can lie within the gap, and absorb light below it.", "The remaining notes are on the crystal's structure and ground state.", "Tb is calculated as trivalent, with its 4f electrons held in the core, so their moment and levels are left out. Its PAW file is pslibrary's, regenerated with an added f projector that was set by agreement with VASP."], "values": {"band_gap_eV": 2.58, "gap_type": "direct", "valence_top_at": "Γ", "conduction_bottom_at": "Γ", "least_direct_gap_eV": 2.58}, "structure": {"cell": {"a": 12.22, "b": 4.044, "c": 14.525}, "sites": [["Ba", "4c", 0.2432, 0.25, 0.1614], ["Tb", "4c", 0.0697, 0.25, 0.392], ["Tb", "4c", 0.0781, 0.25, 0.8979], ["S", "4c", 0.0808, 0.25, 0.5781], ["S", "4c", 0.2916, 0.25, 0.8345], ["S", "4c", 0.3737, 0.25, 0.5229], ["S", "4c", 0.4791, 0.25, 0.2827]], "relaxed_in": "r²SCAN+rVV10", "starting_structure": "a calculated one from the Materials Project"}, "ground_state": {"method": "r²SCAN+rVV10", "program": "our DFT code", "energy_above_hull_meV_per_atom": 0, "band_gap_eV": 2.03, "magnetic_order_without_4f_moments": "none"}, "run_times": {"this_property": ["Our DFT code, HSE06 single point with band energies (28 atoms, 12 k-points, bands at 2 k-points): 3.2 min on 32 vCPUs (AMD EPYC)."]}}